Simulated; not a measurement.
{"film": "Ru", "face": "Ru(10-11)", "precursor": "Ru(CH2CHCHCH2)(PhEt)", "co_reactants": ["HCOOH"], "abbreviations": {"PhEt": "ethylbenzene, C8H10"}, "about": "A calculated cycle of thermal atomic layer deposition (ALD), in growth on one face of the film itself, so it says nothing of nucleation on another material. Its values are calculated, and use a measurement only where they say so. The precursor and the process may never have been tried, and volatility wasn't calculated. * marks an adsorbed species, (g) a gas and (s) a solid. Formulas show which atoms are joined, and no multiple bonds.", "caveat": "In rev-vdW-DF2's tests of this slab with Cl, CO and an adatom, a finer k-mesh than the energies' moved an energy of adsorption by up to 0.02 eV (1.0%), a wider cell (where the site was the same) by 0.008 eV (0.4%), and more held layers by 0.09 eV (4.8%), where the percentages are of those energies' mean size.", "series": ["Thermal ALD on Ru(10-11) with HCOOH, in which the metal's precursor changes", "Thermal ALD on Ru(10-11) from Ru(CH2CHCHCH2)(PhEt), in which the co-reactant changes", "Thermal ALD from Ru(CH2CHCHCH2)(PhEt) and HCOOH, in which the film or its face changes"], "conditions": "Ru(CH2CHCHCH2)(PhEt) at 10 Pa for 2 s, then HCOOH at 100 Pa for 10 s, each followed by 5 s in vacuum.", "method": {"slab": "The slab was cut from the crystal at rev-vdW-DF2's lattice (a = 2.711, c = 4.276 Å), and is 6.5 Å thick, with its lowest 50% of atoms held. In rev-vdW-DF2 its surface energy is 10% above that of the lowest face that was tried, (0001).", "dft": "Plane-wave PAW DFT in our DFT code. Each adsorbed fragment and each step was calculated alone on a slab about 11 to 14 Å wide. Learned potentials proposed poses and paths, and rev-vdW-DF2 gave the structures and the adsorbates' harmonic vibrations. r²SCAN+rVV10, optB88-vdW and RPBE are single points on those. optB88-vdW is close kin to rev-vdW-DF2, so their agreement shows little. RPBE has no dispersion, and can leave a molecule unbound on those structures, which acts as a false barrier to its landing, so its kinetics means little for bulky precursors.", "network": "The steps were listed by rule: the loss of each ligand, the scissions of small fragments, chosen transfers of H and of ligands, and the ways to volatile products. A step outside that list may be faster. A metal complex or silane that any of our cycles doses is taken only in the pose in which it lands, even where a step makes it on the face. Some have a form that is lower by 0.2 to about 2 eV, so such a step can be far too slow. A larger ligand breaks down only by the one or two routes that a rough search with the learned potential PET-MAD found easiest, and takes H in one order. That choice matters: for one Ru precursor, adding other cycles' carbon fragments cut the growth 7 to 600 times, and the precursor's own deposition thousands of times.", "rates": "Harmonic transition-state theory, on the adsorbates' own modes less a saddle's lowest, with those under 50 cm⁻¹ raised to that, and ideal gases with their full entropy. There's no tunnelling, and equivalent paths count once. Diffusion and a molecule's landing in its adsorbed state are assumed to have no barrier. An atom joins or leaves a solid, with no barrier, as a bare adatom. On a flat face a lone one usually lies well above the solid, so the last ligand may leave more easily at a real step or island. A metal atom can also do so with one of the face's O, as at a kink, and in a further run with one halogen. Either can give etching, which may or may not be real. Where DFT's layers of a compound film's own elements, or of Al or Zn, gather into islands, atoms also pass straight between those and the solids, which can speed etching as well as growth, though a step's values are a lone adatom's. Other atoms first have to leave theirs.", "simulation": "Our own mean-field rate equations, with 15 sites a nm² and nothing fitted to measurements, ran from the clean face for up to 100 cycles. Residues can go on building up for thousands, so even a growth that isn't marked as still changing may later fall, or stop. By-products never return, one with a metal, Si or B but no C or H leaves no faster than its vapour pressure in that functional allows (where it isn't also a reactant, and the calculated solids and 100 Pa of O2 can make it up; RPBE's is often many powers of ten above the others', and can give false etching), and the face keeps its structure. In a cycle, residues stay on top and block the face, and a solid that their chemical potentials favour is only noted. The precursor was also run by itself, on the steps that all its cycles on this face share, and once more with its metal's carbides, nitrides, oxides and phosphides free to grow and one atomic layer of the film within reach. Any carbon of its own can also become graphite, with no barrier, in a third such run, and in no other. In those three its own O, and its N except on a nitride, are crowded as its other fragments are. No other solid has a surface of its own, so the model can miss the growth of an oxide that ends a real window. The cycles ended sooner only where they repeated exactly, or were very slow to integrate. Any others are marked as still changing if their deposit varied by over 5% plus 0.005 atoms a nm² in the last 30, unless they swing. A swing's mean can depend on the time steps. Bare foreign adatoms that are under 1e-20 a site name no solid, unless the face also holds islands of them, or bare carbon chains.", "crowding": "A fragment's binding weakens as in DFT's layers of it, or of one with the same two or more atoms other than H, and steeply beyond the densest, which a small cell can make too sharp for a large ligand. Any other, and NH3, is raised by the layer's spreading pressure times its van der Waals footprint, and if it's volatile by at most its binding. Any attraction in DFT's layers is left out, unless single atoms gather into islands. A gas with a calculated vapour pressure counts as volatile above 1e-4 Pa, a sharp switch that can itself start or stop the growth. Only this cycle's own layers lend their curves, so another cycle on this face may crowd the same fragment differently. A molecule that may lie on top of the layer takes almost no room, so one that evaporates slowly can pile up past a layer. A metal complex's saddle is raised as its reactants are, and any other by the mean of its two sides. There are no hydrogen bonds between unlike species, so NH3 and H2O are hindered too much. In 5678 of our rev-vdW-DF2 calculations of a fragment or a saddle in a layer of another, made after this rule was chosen, the mean rise was 0.52 eV, and 0.80 eV by this rule, whose mean error was 0.50 eV (77% of the rises' mean size). 40% of those layers were of O, CO, Cl or F, and 75% on pure metals. A full layer can jam, since a step's products need their whole size in it, which can give a false lack of growth. Growth can be very sensitive to those sizes: making one residue 7% smaller cut one cycle's a hundredfold, and giving fragments that differ only in H their own sizes, in place of one, moved some onsets by over 200 K, in several functionals alike. The model also assumes that H crowds only H, that bare metal atoms crowd only each other, that a co-reactant's own O, N, halogen, Si, B, Al or Zn species crowd only each other (but for O beside a halide or oxide precursor), and that all the rest crowd each other. In DFT's layers those groups do crowd each other. The assumption stands in for a real layer's defects and for reactions on top of it, so the groups' amounts can add up to more than a real face holds. One further run has a single group. Where a layer was calculated in two cells, and its lone fragment binds more strongly in the wider one than in the narrower, that gain is left out, as is any smaller repulsion."}, "checks_against_measurements": ["This model missed our pass mark against published processes (70% of each outcome right, and temperatures within 50 K, better than guessing their median and 75% in order). So did an earlier version, whose cases guided its changes. It ran at its own doses, on flat faces, and is fitted to no case, but wasn't built blind to any. Growth counted, self-limited or not, at any temperature that the paper tried, unless one foreign solid stayed favoured. The figures are rev-vdW-DF2's. Its new cases are too few for a pass. Of 6 processes that grew the metal, it grew it in 3, but all of those are just old cases with one more dose. In 6 that grew an oxide or a nitride, it grew no metal, but nothing else either. For 7 precursors, its temperatures of decomposition were a mean 219 K from the published ones (42% of the absolute temperature; +162 K with its sign), or 120 K (23%; +40 K) if their carbon can become graphite, against 85 K for guessing their median. Many of the published ones are only upper bounds, and one is disputed. On the old cases, which are no test of the changes, it grew the metal in 19 of the 24 that did (RPBE in 4, and rev-vdW-DF2 in 2 if every adsorbate crowds every other), and wrongly in 3 of the 11 that didn't. It was off by 78 K (16%; +58 K) in 18 lowest reported temperatures of growth, against 47 K for guessing, and by 267 K (50%; +255 K) in 8 of decomposition, or 126 K (24%; +37 K) with graphite, against 86 K. Temperatures outside 50 to 650 °C count as those ends, and without graphite 9 of the 15 precursors didn't decompose below 650 °C. Most of the processes that grew the metal burn the ligands of Ru, Rh or Ir, and none confirms the model's growth from a chloride, or of a silicide or an aluminide.", "The model also missed our pass mark on published processes for Co, Cu, Ni, Pt, W and four nitrides, with no silicide or aluminide among them. They were listed beforehand, but the model was then changed after runs on closely related cycles, and a few weren't calculated. In rev-vdW-DF2 it grew the metal in 13 of 15 that did (7 if every adsorbate crowds every other, and 4 in RPBE), though two of those were only a Cu precursor's own decomposition. The count stayed at 13 until more of nitrogen's steps were added, which made it 14, but that came after these results had been seen, so the gain is no test. It grew the metal in just 2 of 12 more that had been set aside as poorer tests. It grew a conducting nitride in 2 of 10 that did, and only from 450 °C. Of 28 that gave an oxide, another nitride or nothing, it wrongly grew the conductor in 11 (4 with that crowding), and nothing in 14. With O₂ or O₃ as the only co-reactant, all 12 processes of Co, Cu, Ni and W really gave oxides, but it gave the metal in 7. It was off by a mean 122 K (23% of the absolute temperature; +89 K with its sign) in 11 lowest reported temperatures of growth, most of all on the nitrides, against 79 K for guessing their median. In 11 temperatures of decomposition, many only bounds and none on Cu or Ni, it was off by 264 K (51%; +264 K), or 135 K (26%; +84 K) with graphite, against 66 K. Those figures count as 650 °C the 2 that didn't grow below that, and the 7 that didn't decompose (1 with graphite).", "Against the tabulated enthalpies of 26 whole reactions of 12 precursors (halides, carbonyls and RuO₄), for each molecule of precursor, the mean absolute error was 1.57 eV (47% of the mean size) in rev-vdW-DF2, 1.59 (47%) in r²SCAN+rVV10, 1.94 (57%) in optB88-vdW and 1.76 (52%) in RPBE. Every one was too far uphill in every method, so the methods' spread doesn't show this error. VASP repeated three of them in all but RPBE, and was a further 0.05 to 0.36 eV uphill (2% to 13% of the error). In rev-vdW-DF2, 93 differences between them of over 0.3 eV (5.1 on average) were 15% off, and 95% had the right sign. So rev-vdW-DF2 missed our pass mark (0.5 eV and 15%). For 3 that burn two precursors' ligands, the mean absolute error was 5.53 eV (8.9% of the mean size) in rev-vdW-DF2, 4.46 (7.1%) in r²SCAN+rVV10, 5.67 (9.1%) in optB88-vdW and 4.88 (7.8%) in RPBE. So rev-vdW-DF2 missed our pass mark (the same).", "Against 15 barriers of small molecules on Ru, Rh, Ir and NiAl, derived from measurements (three are those of functionals that match molecular beams, one of them RPBE), the mean absolute error was 0.41 eV (46% of the mean size) in rev-vdW-DF2, 0.50 (55%) in r²SCAN+rVV10, 0.35 (39%) in optB88-vdW and 0.16 (18%) in RPBE. On average rev-vdW-DF2 put the 7 from the gas 0.56 eV (77%) too low, the 5 splittings on the surface 0.29 eV (31%) too low and the 3 recombinations 0.28 eV (22%) too high. In rev-vdW-DF2, 29 differences between them of over 0.2 eV (0.87 on average) were 58% off, and 86% had the right sign. So rev-vdW-DF2 missed our pass mark (0.2 eV and 25%, with differences under 50% off and 85% right in sign). RPBE met it. Trends between faces are barely tested. No measured case had a halogen, a precursor or a large ligand, or was on Mo or a silicide.", "Against 9 binding energies of H, O and small molecules on Ru, Rh and Ir, derived from measurements, the mean absolute error was 0.33 eV (29% of the mean size) in rev-vdW-DF2, 0.49 (43%) in r²SCAN+rVV10, 0.33 (29%) in optB88-vdW and 0.29 (25%) in RPBE. In rev-vdW-DF2, all of them were too strong. RPBE's error is mostly that of NH₃ and two alkanes, which it binds too weakly or not at all. In rev-vdW-DF2, 7 differences between them of over 0.2 eV (0.61 on average) were 25% off, and 100% had the right sign. So rev-vdW-DF2 missed our pass mark (0.2 eV and 25%, with differences under 50% off and 85% right in sign). Trends between faces are barely tested. No measured case had a halogen, a precursor or a large ligand, or was on Mo or a compound."], "this_network": {"fragments": 83, "steps": {"with a saddle": 114, "with no saddle on their lowest proposed path": 2, "with an estimated top": 1}, "layers": 13}, "how_steps_are_given": "All are for the bare face, and count from reactants that lie apart, so crowding changes them. A rate is the constant times each reactant's coverage, and a landing's is for one site at its dose's pressure. The bonds and the prefactor are rev-vdW-DF2's, and the prefactor goes with the electronic barrier at 300 °C. The lists of fastest steps rank only scissions, chosen transfers and desorption, and not additions or most other reverse steps, which may be faster.", "cycle": {"simulation": "rev-vdW-DF2's at 375 °C", "outcome": "self-limited growth", "its last cycle's balance for each Ru atom, to two figures, without traces but with side reactions, which an endless supply of gas can make huge": "Ru(CH2CHCHCH2)(PhEt)(g) + 2.5e+06 HCOOH(g) → Ru(s) + 0.67 cyclo[C(CHCH2)CHCHCHCHCH](g) + 2.5e+06 CO2(g) + 3400 CO(g) + 2.5e+06 H2(g) + 3400 H2O(g)", "doubt": "For its gases to leave at 375 °C, the model's crowding has to weaken their binding: cyclo[C(CHCH2)CHCHCHCHCH]'s by at least 1.4 eV. On a real face they may stay, or react in another way.", "route": "One closed route along that cycle's net flows, for one unit of Ru. Others run beside it, so its net reaction needn't be the balance.", "net": {"reaction": "Ru(CH2CHCHCH2)(PhEt)(g) + 12 HCOOH(g) → Ru(s) + 24 CO(g) + 20 H2(g)", "electronic energy, and free energy at 200, 300 and 400 °C with each gas at 1 bar, in eV": {"rev-vdW-DF2": [29.35, 3.63, -0.65, -4.96], "r²SCAN+rVV10": [32.05, 6.33, 2.05, -2.26], "optB88-vdW": [27.26, 1.54, -2.74, -7.04], "RPBE": [24.99, -0.73, -5.01, -9.32]}, "agreement": "The functionals disagree on the sign at 300 °C, where they differ by up to 7.06 eV, or 270% of its mean size.", "by_other_methods": {"about": "Enthalpy at 298 K, partly from measurement. The gases and the solid's free atoms are in each method, in Gaussians, with rev-vdW-DF2's vibrations. The atoms condense by their elements' measured enthalpies of sublimation (CRC Handbook, 2000), and a compound forms from its elements in rev-vdW-DF2. It has no spin–orbit coupling, whose lowering of a heavy atom would put deposition further downhill. No rate or simulation uses it. Against the tabulated enthalpies of 12 reductions of gaseous halides and oxides by H₂, the mean absolute error was 0.46 eV (20% of the mean size) in ωB97M-V, 0.55 (23%) in ωB97M(2) and 0.35 (15%) in CCSD(T). So ωB97M-V missed our pass mark (0.5 eV and 15%). On the 26 reactions by which the slabs' methods were checked, the mean absolute error was 0.72 eV (21% of the mean size) in ωB97M-V, 0.85 (25%) in ωB97M(2) and 0.32 (9.4%) in CCSD(T). On the 3 that burn ligands, the mean absolute error was 1.68 eV (2.7% of the mean size) in ωB97M-V, 1.68 (2.7%) in ωB97M(2) and 0.32 (2.1%) in CCSD(T) (on the 1 that gave a value). No scored case had Rh or Ir.", "enthalpy_at_25_°C_eV": {"CCSD(T)": 16.95, "ωB97M-V": 18.28, "ωB97M(2)": 18.29}}}, "doses": [{"dose": "Ru(CH2CHCHCH2)(PhEt)", "sum": "Ru(CH2CHCHCH2)(PhEt)(g) + 3/2 O* → Ru(s) + 7/4 CCHC(C)CHC* + 3/2 CO(g) + 25/4 H2(g)", "steps": [{"step": "Ru(CH2CHCHCH2)(PhEt)(g) → Ru(CH2CHCHCH2)(PhEt)*", "rev-vdW-DF2": [-5.04, 0.0, 3.7, 3.7, 3.6], "r²SCAN+rVV10": [-5.69, 0.0, 3.7, 3.7, 3.6], "optB88-vdW": [-4.84, 0.0, 3.7, 3.7, 3.6], "RPBE": [-1.96, 0.0, 3.7, 3.7, 3.6]}, {"step": "Ru(CH2CHCHCH2)(PhEt)* → Ru(cyclo[C(CHCH3)CHCHCHCHCH])(CH2CHCHCH2)* + H*", "rev-vdW-DF2": [-0.62, 0.59, 7.8, 8.6, 9.2], "r²SCAN+rVV10": [-0.71, 0.61, 7.6, 8.5, 9.1], "optB88-vdW": [-0.6, 0.69, 6.8, 7.8, 8.5], "RPBE": [-0.4, 0.88, 4.8, 6.1, 7.1], "bonds_at_the_saddle": "C–H 1.53 Å", "log10_prefactor": 13.8}, {"step": "Ru(cyclo[C(CHCH3)CHCHCHCHCH])(CH2CHCHCH2)* → Ru(CH2CHCHCH2)* + cyclo[C(CHCH3)CHCHCHCHCH]*", "note": "Its lowest proposed path only rose, with no saddle, so the barrier is a lower bound for that path.", "rev-vdW-DF2": [-0.36, 0.14, 11.5, 11.8, 11.9], "r²SCAN+rVV10": [-0.37, 0.11, 11.8, 12.0, 12.1], "optB88-vdW": [-0.39, 0.16, 11.3, 11.5, 11.7], "RPBE": [-0.47, 0.19, 11.0, 11.3, 11.5], "log10_prefactor": 13.0}, {"step": "cyclo[C(CHCH3)CHCHCHCHCH]* → cyclo[C(CHCH2)CHCHCHCHCH]* + H*", "rev-vdW-DF2": [-0.55, 0.36, 10.5, 10.9, 11.2], "r²SCAN+rVV10": [-0.67, 0.34, 10.7, 11.0, 11.3], "optB88-vdW": [-0.42, 0.51, 8.9, 9.6, 10.1], "RPBE": [-0.34, 0.54, 8.6, 9.4, 9.9], "bonds_at_the_saddle": "C–H 1.44 Å", "log10_prefactor": 14.1}, {"step": "cyclo[C(CHCH2)CHCHCHCHCH]* → cyclo[C(CHCH)CHCHCHCHCH]* + H*", "rev-vdW-DF2": [-0.22, 0.42, 9.8, 10.4, 10.8], "r²SCAN+rVV10": [-0.27, 0.43, 9.7, 10.3, 10.7], "optB88-vdW": [-0.16, 0.46, 9.3, 10.0, 10.5], "RPBE": [-0.16, 0.47, 9.3, 10.0, 10.4], "bonds_at_the_saddle": "C–H 1.63 Å", "log10_prefactor": 14.1}, {"step": "cyclo[C(CHCH)CHCHCHCHCH]* → cyclo[C(CHC)CHCHCHCHCH]* + H*", "rev-vdW-DF2": [-0.43, 0.38, 10.2, 10.7, 11.1], "r²SCAN+rVV10": [-0.52, 0.37, 10.3, 10.8, 11.2], "optB88-vdW": [-0.27, 0.48, 9.1, 9.8, 10.3], "RPBE": [-0.34, 0.47, 9.2, 9.9, 10.4], "bonds_at_the_saddle": "C–H 1.57 Å", "log10_prefactor": 14.0}, {"step": "cyclo[C(CHC)CHCHCHCHCH]* → cyclo[C(CHC)CHCCHCHCH]* + H*", "rev-vdW-DF2": [0.23, 0.83, 6.1, 7.4, 8.2], "r²SCAN+rVV10": [0.18, 0.85, 5.9, 7.2, 8.1], "optB88-vdW": [0.36, 0.96, 4.8, 6.3, 7.3], "RPBE": [0.39, 1.01, 4.3, 5.8, 6.9], "bonds_at_the_saddle": "C–H 1.64 Å", "log10_prefactor": 14.7}, {"step": "cyclo[C(CHC)CHCCHCHCH]* → cyclo[C(CHC)CCCHCHCH]* + H*", "rev-vdW-DF2": [-0.19, 0.62, 7.6, 8.6, 9.3], "r²SCAN+rVV10": [-0.26, 0.63, 7.5, 8.5, 9.3], "optB88-vdW": [-0.15, 0.65, 7.3, 8.4, 9.1], "RPBE": [-0.17, 0.65, 7.3, 8.4, 9.1], "bonds_at_the_saddle": "C–H 1.53 Å", "log10_prefactor": 14.1}, {"step": "cyclo[C(CHC)CCCHCHCH]* → CCHCHCHC(C)CHC*", "rev-vdW-DF2": [-0.38, 1.23, 0.9, 3.1, 4.7], "r²SCAN+rVV10": [-0.47, 1.34, -0.3, 2.2, 3.9], "optB88-vdW": [-0.25, 1.09, 2.3, 4.3, 5.7], "RPBE": [-0.36, 0.73, 6.2, 7.5, 8.5], "bonds_at_the_saddle": "C–C 2.37 Å", "log10_prefactor": 13.9}, {"step": "CCHCHCHC(C)CHC* → CCHC(C)CHCCHC* + H*", "rev-vdW-DF2": [-0.43, 0.83, 5.9, 7.2, 8.1], "r²SCAN+rVV10": [-0.49, 0.88, 5.4, 6.8, 7.8], "optB88-vdW": [-0.35, 0.95, 4.6, 6.1, 7.2], "RPBE": [-0.38, 0.92, 4.9, 6.4, 7.5], "bonds_at_the_saddle": "C–H 1.53 Å", "log10_prefactor": 14.5}, {"step": "CCHC(C)CHCCHC* → CCHC(C)CHC* + CHC*", "rev-vdW-DF2": [-0.15, 0.94, 4.0, 5.7, 6.9], "r²SCAN+rVV10": [-0.25, 0.93, 4.1, 5.7, 6.9], "optB88-vdW": [-0.07, 1.0, 3.3, 5.1, 6.4], "RPBE": [-0.14, 1.03, 3.0, 4.9, 6.2], "bonds_at_the_saddle": "C–C 1.93 Å", "log10_prefactor": 13.9}, {"step": "Ru(CH2CHCHCH2)* → Ru(CH2CHCHCH)* + H*", "rev-vdW-DF2": [-0.37, 0.3, 11.0, 11.3, 11.5], "r²SCAN+rVV10": [-0.49, 0.25, 11.5, 11.7, 11.9], "optB88-vdW": [-0.19, 0.47, 9.2, 9.8, 10.2], "RPBE": [-0.26, 0.42, 9.8, 10.3, 10.6], "bonds_at_the_saddle": "C–H 1.52 Å", "log10_prefactor": 14.0}, {"step": "Ru(CH2CHCHCH)* → Ru* + CH2CHCHCH*", "rev-vdW-DF2": [-0.13, 0.71, 5.4, 6.7, 7.6], "r²SCAN+rVV10": [-0.1, 0.78, 4.7, 6.1, 7.1], "optB88-vdW": [-0.13, 0.72, 5.3, 6.6, 7.5], "RPBE": [0.06, 0.94, 3.0, 4.7, 5.9], "bonds_at_the_saddle": "Ru–C 2.93 Å", "log10_prefactor": 12.9}, {"step": "CH2CHCHCH* → CH2CHCHC* + H*", "rev-vdW-DF2": [-0.67, 0.22, 11.6, 11.8, 12.0], "r²SCAN+rVV10": [-0.75, 0.22, 11.6, 11.9, 12.0], "optB88-vdW": [-0.57, 0.26, 11.2, 11.5, 11.7], "RPBE": [-0.61, 0.24, 11.4, 11.7, 11.9], "bonds_at_the_saddle": "C–H 1.59 Å", "log10_prefactor": 13.8}, {"step": "CH2CHCHC* → CHCHCHC* + H*", "rev-vdW-DF2": [-0.44, 0.37, 10.1, 10.7, 11.1], "r²SCAN+rVV10": [-0.5, 0.4, 9.8, 10.4, 10.9], "optB88-vdW": [-0.34, 0.41, 9.7, 10.3, 10.8], "RPBE": [-0.35, 0.39, 9.9, 10.5, 10.9], "bonds_at_the_saddle": "C–H 1.65 Å", "log10_prefactor": 13.9}, {"step": "CHCHCHC* → CCHCHC* + H*", "rev-vdW-DF2": [-0.44, 0.45, 9.6, 10.3, 10.8], "r²SCAN+rVV10": [-0.53, 0.48, 9.3, 10.1, 10.6], "optB88-vdW": [-0.38, 0.47, 9.4, 10.1, 10.6], "RPBE": [-0.38, 0.45, 9.7, 10.3, 10.8], "bonds_at_the_saddle": "C–H 1.65 Å", "log10_prefactor": 14.3}, {"step": "CCHCHC* → 2 CHC*", "rev-vdW-DF2": [0.2, 1.47, -1.1, 1.5, 3.4], "r²SCAN+rVV10": [0.11, 1.52, -1.6, 1.1, 3.0], "optB88-vdW": [0.28, 1.5, -1.4, 1.2, 3.1], "RPBE": [0.21, 1.53, -1.7, 1.0, 2.9], "bonds_at_the_saddle": "C–C 2.02 Å", "log10_prefactor": 14.5}, {"step": "CHC* → C2* + H*", "times": "3/2", "rev-vdW-DF2": [0.4, 1.44, -0.4, 2.0, 3.7], "r²SCAN+rVV10": [0.31, 1.44, -0.4, 2.0, 3.7], "optB88-vdW": [0.47, 1.51, -1.2, 1.3, 3.1], "RPBE": [0.49, 1.49, -1.0, 1.5, 3.3], "bonds_at_the_saddle": "C–H 1.46 Å", "log10_prefactor": 14.6}, {"step": "2 CHC* → CHCCHC*", "times": "3/4", "rev-vdW-DF2": [0.27, 1.19, 0.2, 2.4, 4.0], "r²SCAN+rVV10": [0.38, 1.3, -1.1, 1.4, 3.1], "optB88-vdW": [0.16, 1.1, 1.1, 3.2, 4.6], "RPBE": [0.22, 1.21, -0.1, 2.2, 3.8], "bonds_at_the_saddle": "C–C 2.36 Å", "log10_prefactor": 12.8}, {"step": "C2* + O* → CCO*", "times": "3/2", "rev-vdW-DF2": [0.18, 1.66, -4.6, -1.5, 0.6], "r²SCAN+rVV10": [0.36, 1.82, -6.3, -2.9, -0.6], "optB88-vdW": [0.07, 1.6, -3.9, -1.0, 1.1], "RPBE": [-0.18, 1.67, -4.7, -1.6, 0.6], "bonds_at_the_saddle": "C–O 1.85 Å", "log10_prefactor": 13.1}, {"step": "CCO* → CO* + C*", "times": "3/2", "rev-vdW-DF2": [-0.98, 0.49, 8.1, 8.9, 9.5], "r²SCAN+rVV10": [-1.14, 0.44, 8.6, 9.3, 9.8], "optB88-vdW": [-0.84, 0.61, 6.8, 7.8, 8.6], "RPBE": [-0.78, 0.59, 7.0, 8.0, 8.7], "bonds_at_the_saddle": "C–C 1.67 Å", "log10_prefactor": 13.2}, {"step": "CHCCHC* + C* → CCHCCHC*", "times": "3/4", "rev-vdW-DF2": [0.76, 1.24, -0.3, 2.0, 3.6], "r²SCAN+rVV10": [0.91, 1.33, -1.2, 1.2, 3.0], "optB88-vdW": [0.72, 1.28, -0.7, 1.7, 3.4], "RPBE": [0.72, 1.27, -0.7, 1.7, 3.4], "bonds_at_the_saddle": "C–C 1.89 Å", "log10_prefactor": 12.9}, {"step": "CCHCCHC* + C* → CCHC(C)CHC*", "times": "3/4", "rev-vdW-DF2": [0.12, 1.79, -5.9, -2.5, -0.2], "r²SCAN+rVV10": [0.23, 2.0, -8.1, -4.4, -1.8], "optB88-vdW": [0.04, 1.71, -5.0, -1.8, 0.4], "RPBE": [0.1, 1.76, -5.5, -2.2, 0.1], "bonds_at_the_saddle": "C–C 2.19 Å", "log10_prefactor": 13.2}, {"step": "CO* → CO(g)", "times": "3/2", "rev-vdW-DF2": [2.19, 2.19, -6.9, -2.9, -0.2], "r²SCAN+rVV10": [2.37, 2.37, -8.8, -4.5, -1.5], "optB88-vdW": [2.07, 2.07, -5.6, -1.8, 0.7], "RPBE": [1.63, 1.63, -0.9, 2.0, 4.0], "log10_prefactor": 16.3}, {"step": "2 H* → H2*, with no saddle by assumption", "times": "25/4", "note": "Many starts of H2* fell apart as they relaxed on the learned potential PET-MAD, so the simulation lets it split and rejoin with no saddle, beside any path that has one. DFT didn't test that.", "reaction_energy_eV": {"rev-vdW-DF2": 0.81, "r²SCAN+rVV10": 0.92, "optB88-vdW": 0.74, "RPBE": 0.74}}, {"step": "H2* → H2(g)", "times": "25/4", "rev-vdW-DF2": [0.53, 0.53, 9.0, 9.9, 10.5], "r²SCAN+rVV10": [0.68, 0.68, 7.4, 8.6, 9.4], "optB88-vdW": [0.47, 0.47, 9.6, 10.4, 10.9], "RPBE": [0.32, 0.32, 11.3, 11.8, 12.1], "log10_prefactor": 14.6}, {"step": "Ru* → Ru(s)", "reaction_energy_eV": {"rev-vdW-DF2": -0.82, "r²SCAN+rVV10": -0.86, "optB88-vdW": -0.75, "RPBE": -0.7}}]}, {"dose": "HCOOH", "sum": "7/4 CCHC(C)CHC* + 12 HCOOH(g) → 45/2 CO(g) + 55/4 H2(g) + 3/2 O*", "steps": [{"step": "CCHC(C)CHC* → CCHCCHC* + C*", "times": "7/4", "rev-vdW-DF2": [-0.12, 1.67, -3.4, -0.4, 1.7], "r²SCAN+rVV10": [-0.23, 1.77, -4.5, -1.3, 1.0], "optB88-vdW": [-0.04, 1.67, -3.4, -0.4, 1.7], "RPBE": [-0.1, 1.66, -3.3, -0.3, 1.8], "bonds_at_the_saddle": "C–C 2.19 Å", "log10_prefactor": 14.3}, {"step": "CCHCCHC* → CHCCHC* + C*", "times": "7/4", "rev-vdW-DF2": [-0.76, 0.48, 8.2, 9.0, 9.7], "r²SCAN+rVV10": [-0.91, 0.42, 8.9, 9.6, 10.1], "optB88-vdW": [-0.72, 0.55, 7.4, 8.4, 9.1], "RPBE": [-0.72, 0.55, 7.4, 8.4, 9.2], "bonds_at_the_saddle": "C–C 1.89 Å", "log10_prefactor": 13.3}, {"step": "CHCCHC* → 2 CHC*", "times": "7/4", "rev-vdW-DF2": [-0.27, 0.92, 4.5, 6.1, 7.3], "r²SCAN+rVV10": [-0.38, 0.92, 4.5, 6.1, 7.3], "optB88-vdW": [-0.16, 0.94, 4.3, 6.0, 7.1], "RPBE": [-0.22, 1.0, 3.7, 5.4, 6.7], "bonds_at_the_saddle": "C–C 2.36 Å", "log10_prefactor": 14.2}, {"step": "HCOOH(g) → HCOOH*", "times": "12", "rev-vdW-DF2": [-1.08, 0.0, 5.1, 5.0, 5.0], "r²SCAN+rVV10": [-1.36, 0.0, 5.1, 5.0, 5.0], "optB88-vdW": [-1.06, 0.0, 5.1, 5.0, 5.0], "RPBE": [0.0, 0.0, -0.2, -0.1, 0.1]}, {"step": "HCOOH* → COOH* + H*", "times": "12", "rev-vdW-DF2": [-0.79, 0.09, 13.0, 13.1, 13.1], "r²SCAN+rVV10": [-0.85, 0.06, 13.0, 13.1, 13.1], "optB88-vdW": [-0.7, 0.17, 12.5, 12.7, 12.8], "RPBE": [-0.85, 0.04, 13.0, 13.1, 13.1], "bonds_at_the_saddle": "C–H 1.34 Å", "log10_prefactor": 13.9}, {"step": "COOH* → CO* + OH*", "times": "12", "rev-vdW-DF2": [-1.0, 0.55, 8.4, 9.4, 10.2], "r²SCAN+rVV10": [-1.09, 0.59, 8.0, 9.1, 9.9], "optB88-vdW": [-0.99, 0.47, 9.3, 10.1, 10.8], "RPBE": [-0.98, 0.36, 10.5, 11.1, 11.6], "bonds_at_the_saddle": "C–O 1.68 Å", "log10_prefactor": 14.3}, {"step": "CHC* → CH* + C*", "times": "7/2", "rev-vdW-DF2": [-1.05, 0.52, 7.7, 8.6, 9.2], "r²SCAN+rVV10": [-1.2, 0.52, 7.7, 8.6, 9.2], "optB88-vdW": [-0.97, 0.58, 7.0, 8.1, 8.8], "RPBE": [-0.96, 0.55, 7.3, 8.3, 9.0], "bonds_at_the_saddle": "C–C 1.92 Å", "log10_prefactor": 13.2}, {"step": "OH* → H* + O*", "times": "12", "rev-vdW-DF2": [-0.59, 0.73, 6.9, 7.9, 8.7], "r²SCAN+rVV10": [-0.61, 0.83, 5.9, 7.1, 8.0], "optB88-vdW": [-0.55, 0.77, 6.4, 7.6, 8.4], "RPBE": [-0.6, 0.74, 6.8, 7.8, 8.6], "bonds_at_the_saddle": "O–H 1.35 Å", "log10_prefactor": 14.4}, {"step": "CH* + O* → HCO*", "times": "7/2", "rev-vdW-DF2": [1.33, 1.9, -7.3, -3.7, -1.2], "r²SCAN+rVV10": [1.44, 2.04, -8.8, -5.0, -2.3], "optB88-vdW": [1.26, 1.81, -6.4, -3.0, -0.6], "RPBE": [1.3, 1.89, -7.3, -3.7, -1.2], "bonds_at_the_saddle": "C–O 1.90 Å", "log10_prefactor": 12.9}, {"step": "HCO* → CO* + H*", "times": "7/2", "rev-vdW-DF2": [-0.67, 0.53, 9.0, 9.8, 10.4], "r²SCAN+rVV10": [-0.71, 0.48, 9.5, 10.3, 10.8], "optB88-vdW": [-0.6, 0.59, 8.3, 9.2, 9.9], "RPBE": [-0.81, 0.52, 9.1, 9.9, 10.5], "bonds_at_the_saddle": "C–H 1.49 Å", "log10_prefactor": 14.5}, {"step": "C* + O* → CO*", "times": "7", "rev-vdW-DF2": [0.78, 2.29, -10.9, -6.7, -3.7], "r²SCAN+rVV10": [0.95, 2.45, -12.6, -8.1, -4.9], "optB88-vdW": [0.69, 2.28, -10.8, -6.6, -3.6], "RPBE": [0.52, 2.25, -10.5, -6.4, -3.4], "bonds_at_the_saddle": "C–O 1.76 Å", "log10_prefactor": 13.4}, {"step": "CO* → CO(g)", "times": "45/2", "values": "as above"}, {"step": "2 H* → H2*, with no saddle by assumption", "times": "55/4", "values": "as above"}, {"step": "H2* → H2(g)", "times": "55/4", "values": "as above"}]}]}, "competing_reactions": {"fastest_steps_of_each_reactant_and_ligand": {"Ru(CH2CHCHCH2)(PhEt)*": [{"step": "Ru(CH2CHCHCH2)(PhEt)* → Ru(PhEt)* + CH2CHCHCH2*", "rev-vdW-DF2": [-0.1, 0.12, 11.3, 11.6, 11.8], "r²SCAN+rVV10": [-0.11, 0.11, 11.4, 11.7, 11.9], "optB88-vdW": [-0.18, 0.1, 11.5, 11.7, 11.9], "RPBE": [-0.62, 0.12, 11.3, 11.6, 11.8], "bonds_at_the_saddle": "Ru–C 2.69 Å", "log10_prefactor": 12.7}, {"step": "Ru(CH2CHCHCH2)(PhEt)* → Ru(CH2CHCHCH2)* + PhEt*", "rev-vdW-DF2": [-0.35, 0.12, 11.3, 11.5, 11.6], "r²SCAN+rVV10": [-0.39, 0.07, 11.9, 12.0, 12.0], "optB88-vdW": [-0.35, 0.18, 10.7, 11.0, 11.2], "RPBE": [-0.36, 0.3, 9.4, 9.9, 10.3], "bonds_at_the_saddle": "Ru–C 2.57 Å", "log10_prefactor": 12.6}, {"step": "Ru(CH2CHCHCH2)(PhEt)* → Ru(CH2CHCHCH)(PhEt)* + H*", "rev-vdW-DF2": [-0.06, 0.34, 10.6, 11.0, 11.3], "r²SCAN+rVV10": [-0.11, 0.34, 10.5, 11.0, 11.3], "optB88-vdW": [-0.01, 0.4, 9.9, 10.5, 10.9], "RPBE": [-0.01, 0.39, 10.0, 10.5, 10.9], "bonds_at_the_saddle": "C–H 1.64 Å", "log10_prefactor": 14.0}, {"step": "Ru(CH2CHCHCH2)(PhEt)* → Ru(CH2CHCHCH2)(PhEt)(g)", "rev-vdW-DF2": [5.04, 5.04, -36.2, -26.6, -19.9], "r²SCAN+rVV10": [5.69, 5.69, -43.1, -32.3, -24.8], "optB88-vdW": [4.84, 4.84, -34.0, -24.9, -18.5], "RPBE": [1.96, 1.96, -3.3, 0.5, 3.1], "log10_prefactor": 17.7}], "HCOOH*": [{"step": "HCOOH* → COOH* + H*", "values": "as above"}, {"step": "HCOOH* → HCOO* + H*", "rev-vdW-DF2": [-1.04, 0.43, 11.5, 12.1, 12.5], "r²SCAN+rVV10": [-1.08, 0.55, 10.2, 11.0, 11.6], "optB88-vdW": [-1.08, 0.4, 11.8, 12.3, 12.7], "RPBE": [-1.32, 0.07, 13.0, 13.1, 13.1], "bonds_at_the_saddle": "O–H 1.33 Å", "log10_prefactor": 15.9}, {"step": "HCOOH* → HCO* + OH*", "rev-vdW-DF2": [-1.13, 0.24, 11.3, 11.7, 12.0], "r²SCAN+rVV10": [-1.23, 0.3, 10.6, 11.2, 11.5], "optB88-vdW": [-1.1, 0.21, 11.6, 12.0, 12.2], "RPBE": [-1.01, 0.12, 12.6, 12.8, 12.9], "bonds_at_the_saddle": "C–O 1.92 Å", "log10_prefactor": 13.8}, {"step": "HCOOH* → HCOOH(g)", "rev-vdW-DF2": [1.08, 1.08, 6.8, 8.7, 10.1], "r²SCAN+rVV10": [1.36, 1.36, 3.8, 6.3, 8.0], "optB88-vdW": [1.06, 1.06, 7.0, 8.9, 10.1], "RPBE": [0.0, 0.0, 13.0, 13.1, 13.1], "log10_prefactor": 18.2}], "CH2CHCHCH2*": [{"step": "CH2CHCHCH2* → CH2CHCHCH* + H*", "rev-vdW-DF2": [-0.34, 0.3, 10.9, 11.4, 11.6], "r²SCAN+rVV10": [-0.4, 0.31, 10.9, 11.3, 11.6], "optB88-vdW": [-0.28, 0.35, 10.5, 11.0, 11.3], "RPBE": [-0.28, 0.35, 10.5, 11.0, 11.3], "bonds_at_the_saddle": "C–H 1.61 Å", "log10_prefactor": 14.0}, {"step": "CH2CHCHCH2* → CH2CHCHCH2(g)", "rev-vdW-DF2": [2.75, 2.75, -11.4, -6.2, -2.6], "r²SCAN+rVV10": [3.19, 3.19, -16.0, -10.0, -5.8], "optB88-vdW": [2.52, 2.52, -8.9, -4.1, -0.8], "RPBE": [1.27, 1.27, 4.4, 6.8, 8.5], "log10_prefactor": 18.0}], "PhEt*": [{"step": "PhEt* → cyclo[C(CHCH3)CHCHCHCHCH]* + H*", "rev-vdW-DF2": [-0.63, 0.11, 12.7, 12.8, 12.8], "r²SCAN+rVV10": [-0.69, 0.09, 12.9, 13.0, 13.0], "optB88-vdW": [-0.63, 0.17, 12.0, 12.2, 12.4], "RPBE": [-0.51, 0.22, 11.6, 11.8, 12.0], "bonds_at_the_saddle": "C–H 1.44 Å", "log10_prefactor": 13.7}, {"step": "PhEt* → PhEt(g)", "rev-vdW-DF2": [2.81, 2.81, -11.5, -6.2, -2.5], "r²SCAN+rVV10": [3.26, 3.26, -16.3, -10.2, -5.9], "optB88-vdW": [2.56, 2.56, -8.8, -4.0, -0.6], "RPBE": [0.59, 0.59, 12.1, 13.1, 13.1], "log10_prefactor": 18.5}]}, "the_precursor_alone": {"gases_given_off_less_taken_up_per_nm2": {"H2(g)": 10, "Ru(CH2CHCHCH2)(PhEt)(g)": -2.0, "cyclo[C(CHCH2)CHCHCHCHCH](g)": 0.57, "CH2CHCHCH2(g)": 0.039, "PhEt(g)": 0.0081}, "left_on_each_nm2": {"CCHC(C)CHC*": 2.6, "CCHC(C)CHCCHC*": 0.42, "C2*": 0.13}, "doubt": "On a real face they may stay, or react in another way.", "one_of_its_routes": "Ru(CH2CHCHCH2)(PhEt)(g) → Ru(s) + cyclo[C(CHCH2)CHCHCHCHCH](g) + 2/3 CCHC(C)CHC* + 10/3 H2(g)", "steps": [{"step": "Ru(CH2CHCHCH2)(PhEt)(g) → Ru(CH2CHCHCH2)(PhEt)*", "values": "as above"}, {"step": "Ru(CH2CHCHCH2)(PhEt)* → Ru(cyclo[C(CHCH3)CHCHCHCHCH])(CH2CHCHCH2)* + H*", "values": "as above"}, {"step": "Ru(cyclo[C(CHCH3)CHCHCHCHCH])(CH2CHCHCH2)* → Ru(CH2CHCHCH2)* + cyclo[C(CHCH3)CHCHCHCHCH]*", "values": "as above"}, {"step": "cyclo[C(CHCH3)CHCHCHCHCH]* → cyclo[C(CHCH2)CHCHCHCHCH]* + H*", "values": "as above"}, {"step": "cyclo[C(CHCH2)CHCHCHCHCH]* → cyclo[C(CHCH2)CHCHCHCHCH](g)", "rev-vdW-DF2": [4.04, 4.04, -23.5, -16.0, -10.7], "r²SCAN+rVV10": [4.58, 4.58, -29.2, -20.6, -14.7], "optB88-vdW": [3.76, 3.76, -20.5, -13.4, -8.5], "RPBE": [1.72, 1.72, 1.2, 4.5, 6.7], "log10_prefactor": 19.6}, {"step": "Ru(CH2CHCHCH2)* → Ru(CH2CHCHCH)* + H*", "values": "as above"}, {"step": "Ru(CH2CHCHCH)* → Ru* + CH2CHCHCH*", "values": "as above"}, {"step": "CH2CHCHCH* → CH2CHCHC* + H*", "values": "as above"}, {"step": "CH2CHCHC* → CHCHCHC* + H*", "values": "as above"}, {"step": "CHCHCHC* → CCHCHC* + H*", "values": "as above"}, {"step": "CCHCHC* → 2 CHC*", "values": "as above"}, {"step": "CHC* → CH* + C*", "times": "2/3", "values": "as above"}, {"step": "2 CHC* → CHCCHC*", "times": "2/3", "values": "as above"}, {"step": "CH* → C* + H*", "times": "2/3", "rev-vdW-DF2": [-0.12, 0.9, 5.1, 6.6, 7.6], "r²SCAN+rVV10": [-0.23, 0.88, 5.3, 6.8, 7.8], "optB88-vdW": [-0.03, 1.01, 4.0, 5.7, 6.8], "RPBE": [-0.03, 0.97, 4.4, 6.0, 7.1], "bonds_at_the_saddle": "C–H 1.47 Å", "log10_prefactor": 14.5}, {"step": "CHCCHC* + C* → CCHCCHC*", "times": "2/3", "values": "as above"}, {"step": "CCHCCHC* + C* → CCHC(C)CHC*", "times": "2/3", "values": "as above"}, {"step": "2 H* → H2*, with no saddle by assumption", "times": "10/3", "values": "as above"}, {"step": "H2* → H2(g)", "times": "10/3", "values": "as above"}, {"step": "Ru* → Ru(s)", "values": "as above"}]}, "by_thermodynamics": {"about": "Each reactant's most favourable overall reaction by itself or with the film, whatever its rate, among the calculated solids and this network's gases, by rev-vdW-DF2's free energy at 300 °C.", "Ru(CH2CHCHCH2)(PhEt)": {"reaction": "Ru(CH2CHCHCH2)(PhEt)(g) → Ru(s) + 8 C(s) + 4 CH4(g)", "electronic energy, and free energy at 200, 300 and 400 °C with each gas at 1 bar, in eV": {"rev-vdW-DF2": [-5.2, -7.1, -7.46, -7.79], "r²SCAN+rVV10": [-5.33, -7.23, -7.58, -7.92], "optB88-vdW": [-5.32, -7.23, -7.58, -7.91], "RPBE": [-4.37, -6.28, -6.63, -6.97]}, "agreement": "The functionals agree on the sign at 300 °C, where they differ by up to 0.95 eV, or 13% of its mean size."}, "HCOOH": {"reaction": "HCOOH(g) → 3/4 CO2(g) + 1/4 CH4(g) + 1/2 H2O(g)", "electronic energy, and free energy at 200, 300 and 400 °C with each gas at 1 bar, in eV": {"rev-vdW-DF2": [-0.48, -0.78, -0.84, -0.9], "r²SCAN+rVV10": [-0.51, -0.81, -0.87, -0.93], "optB88-vdW": [-0.5, -0.8, -0.86, -0.92], "RPBE": [-0.62, -0.92, -0.98, -1.04]}, "agreement": "The functionals agree on the sign at 300 °C, where they differ by up to 0.14 eV, or 16% of its mean size."}}, "decomposition_in_the_gas": {"method": "Single points in Gaussian bases in our DFT code, on PBE0-D3(BJ) structures, for the single steps that a search with the learned potential OrbMol-v2 found likeliest. Saddles have transition-state theory's rates, and bonds that break without one a ceiling, from rejoining at every collision. The rates are for 10 Pa of the vapour in 100 Pa of N2, and are forward ones alone, so less is lost where the products rejoin. Surfaces, chains and routes of several steps aren't counted, and can be far faster. Against 5 measured rates of silanes' and aluminium alkyls' eliminations at high pressure, the rates were off by a mean factor of 18.1 in ωB97M-V, 19.8 in PBE0-D3(BJ) and 86.0 in r²SCAN-D4. As free-energy barriers, in ωB97M-V, 8 differences between them of over 0.2 eV (0.68 on average) were 29% off, and 100% had the right sign. So ωB97M-V missed our pass mark (tenfold, with differences under 50% off and 85% right in sign). No transition metal's rate was checked, nor the slowing at low pressure. These rates aren't in the simulation.", "Ru(CH2CHCHCH2)(PhEt)": {"fastest_at_400_°C": "Ru(CH2CHCHCH2)(PhEt) → Ru(CH2CHCHCH2) + PhEt", "doubts": ["Some of these results are doubtful; see the notes after them."], "log10 of a ceiling on the calculated channels' forward rate per second at 200, 300 and 400 °C": {"ωB97M-V": [-13.3, -7.5, -3.5], "PBE0-D3(BJ)": [-13.3, -7.5, -3.5], "r²SCAN-D4": [-14.3, -8.4, -4.2], "ωB97M(2)": [-19.7, -12.8, -8.0], "CCSD(T)": [-17.3, -10.8, -6.2]}, "notes_on_the_results": {"doubts": ["ωB97M-V's energy of Ru(CH2CHCHCH2)(PhEt) → Ru(CH2CHCHCH2) + PhEt is 36 kJ/mol below CCSD(T)'s 345 (both electronic), so the main value is unsure.", "The energy of Ru(CH2CHCHCH2)(PhEt) → Ru(CH2CHCHCH2) + PhEt by ωB97M(2) lies 49 kJ/mol outside the other functionals' 309 to 318 (all electronic). Either side may be wrong."]}}, "HCOOH": {"fastest_at_400_°C": "HCOOH → H2O + CO", "log10 of the calculated channels' forward rate per second at 200, 300 and 400 °C": {"ωB97M-V": [-18.4, -13.1, -9.4], "PBE0-D3(BJ)": [-18.0, -12.8, -9.1], "r²SCAN-D4": [-16.7, -11.7, -8.2], "ωB97M(2)": [-18.3, -13.0, -9.3], "CCSD(T)": [-18.4, -13.1, -9.3]}}}}, "simulated_growth": {"about": "Simulated every 25 °C. Growth is the metal's atoms a nm² in the last cycle, and counts from 0.15. It's unlimited, as in chemical vapour deposition, if it's over 30 or if a dose of the precursor by itself still deposits over a quarter as much after 200 to 1,900 s of it, on the shared steps, which lack any traps or routes that this cycle's add. That deposit may then still be changing, by tenfold or more. What one reactant deposits otherwise is named at about that share, and etching is a net loss of the metal. Such rates assume an endless supply of gas. Self-limited growth needn't be saturated, since the cycle may clear the residues that stop a reactant by itself. A window is where growth is self-limited, the metal's share of the deposit is within 9 at.% of the film's, the precursor doesn't go on depositing with its residues, and no foreign solid is named. One is named only if it's favoured at the end of every dose (in unlimited growth, of the precursor's), among the elements and the incomplete set of compounds, nearly all binary, that were calculated. The face also has to hold over one atom a nm² of each of its foreign elements, even if only in whole ligands, so a solid may be favoured within a window too. Of several, the one that gains most for each of its atoms is named, though another may be more stable. All four functionals put every checked deposition from a halide, a carbonyl or RuO4 too far uphill, by about half of its enthalpy's mean size, so a lack of growth, or etching, may be false even where they agree.", "doubt": "As the precursor lands, a ligand already lets go of much of its hold on the metal, so its binding includes that, and its first barriers aren't those of the whole molecule. Whether a search finds such a form is partly chance, and can make similar precursors' binding differ by over 2 eV. The precursor's carbon has no sink in the model's main runs, so any that stays shuts the face, and limits the growth by assumption. A lack of deposition by the precursor alone, or a window's upper end, is therefore no sign that it's stable. Only bare C atoms and chains become graphite, so any other fragments can jam the face, and delay that by over 100 K. Whether rev-vdW-DF2 has a window rests on which adsorbates are assumed to crowd each other.", "rev-vdW-DF2": {"outcomes": {"50 to 300 °C": "no growth of Ru, with solid C favoured", "325 to 650 °C": "self-limited growth"}, "°C": [100, 150, 200, 250, 300, 350], "Ru in a cycle": [0, 0, 0.0068, 0, 0, 0.81, 2.4], "Ru from the precursor alone, with no sink for its carbon": [0.007, 0, 0, 0, 0, 0, 0], "Ru from the precursor alone, if its residues can form solids, and its carbon graphite, with no barrier": [0.007, 0, 0.027, 0.017, 0, 0.023, 4.6], "C left in broken ligands by its first dose": [16, 16, 17, 17, 19, 19, 19], "at_300_°C_where_the_cycles_give_no_growth": {"left_on_each_nm2": {"O*": 8.3, "CCHC(C)CHC*": 3.1}, "most_limiting_step": "Ru(CH2CHCHCH2)(PhEt)* → Ru(cyclo[C(CHCH3)CHCHCHCHCH])(CH2CHCHCH2)* + H*, in the dose and purge of Ru(CH2CHCHCH2)(PhEt). Its barrier on the bare face is 0.59 eV. Made ten times faster both ways, it raises the growth a few cycles later from 0.0019 to 0.003, the most of 35 tried that pile up no residue. Over the last 20 of 200 more cycles the mean growth is 0.0029 with that haste, and 0.0019 without."}}, "r²SCAN+rVV10": {"outcomes": {"50 to 400 °C": "no growth of Ru, with solid C favoured", "425 to 650 °C": "self-limited growth"}, "°C": [100, 150, 200, 250, 300, 350], "Ru in a cycle": [0, 0, 0, 0, 0, 0, 0.037], "Ru from the precursor alone, with no sink for its carbon": [0, 0, 0, 0, 0, 0, 0], "Ru from the precursor alone, if its residues can form solids, and its carbon graphite, with no barrier": [0, 0, 0, 0, 0, 0.016], "C left in broken ligands by its first dose": [17, 17, 17, 17, 18, 19, 19], "at_400_°C_where_the_cycles_give_no_growth": {"left_on_each_nm2": {"O*": 8.6, "CCHC(C)CHC*": 3.1}, "most_limiting_step": "cyclo[C(CHCH2)CHCHCHCHCH]* → cyclo[C(CHCH2)CHCHCHCHCH](g), in the dose and purge of Ru(CH2CHCHCH2)(PhEt). Its barrier on the bare face is 4.58 eV. Made ten times faster both ways, it raises the growth a few cycles later from 0.037 to 0.27, the most of 42 tried that pile up no residue. Over the last 20 of 200 more cycles the mean growth is 1.4 with that haste, and 0.037 without."}}, "optB88-vdW": {"outcomes": {"50 to 250 °C": "no growth of Ru, with solid C favoured", "275 to 650 °C": "self-limited growth"}, "°C": [100, 150, 200, 250, 300, 350], "Ru in a cycle": [0, 0, 0, 0, 0.67, 3.3], "Ru from the precursor alone, with no sink for its carbon": [0.01, 0, 0.0076, 0, 0, 0, 0], "Ru from the precursor alone, if its residues can form solids, and its carbon graphite, with no barrier": [0.01, 0, 0.016, 0, 32], "still_changing_in_the_last_cycle": "75 °C", "earlier_cycles_that_did_grow_where_the_last_doesn't,_if_ten_or_more": {"250 °C": 11}, "C left in broken ligands by its first dose": [15, 16, 16, 16, 19, 20, 20], "at_250_°C_where_the_cycles_give_no_growth": {"left_on_each_nm2": {"O*": 8.6, "CCHC(C)CHC*": 3.1}, "most_limiting_step": "CHC* → CH* + C*, in the dose and purge of HCOOH. Its barrier on the bare face is 0.58 eV. Made ten times faster both ways, it raises the growth a few cycles later from 0.00062 to 0.0042, the most of 39 tried that pile up no residue. Over the last 20 of 200 more cycles the mean growth is 0.0017 with that haste, and 0.00061 without."}}, "RPBE": {"outcomes": {"50 to 275 °C": "no growth of Ru, with solid C favoured", "300 to 650 °C": "self-limited growth"}, "°C": [100, 150, 200, 250, 300, 350], "Ru in a cycle": [0, 0, 0], "Ru from the precursor alone, with no sink for its carbon": [0, 0, 0, 0, 0, 0], "Ru from the precursor alone, if its residues can form solids, and its carbon graphite, with no barrier": [0, 60], "still_changing_in_the_last_cycle": "150 and 275 to 300 °C", "earlier_cycles_that_did_grow_where_the_last_doesn't,_if_ten_or_more": {"150 °C": 33, "175 °C": 13}, "C left in broken ligands by its first dose": [8.9], "at_275_°C_where_the_cycles_give_no_growth": {"most_limiting_step": "C* + O* → CO*, in the dose and purge of HCOOH. Its barrier on the bare face is 2.25 eV. Made ten times faster both ways, it raises the growth a few cycles later from 0.017 to 0.13, the most of 23 tried that pile up no residue. Over the last 20 of 200 more cycles the mean growth is 0.19 with that haste, and 0.047 without."}}, "rev-vdW-DF2, if every adsorbate crowds every other": {"50 to 425 °C": "no growth of Ru, with solid C favoured", "450 to 500 °C": "self-limited growth, with solid C favoured", "525 °C": "self-limited growth", "550 to 650 °C": "no growth of Ru"}}, "one_simulated_cycle": {"about": "Cycle 5 of rev-vdW-DF2's simulation at 375 °C, on each nm². Only the largest amounts are given.", "doses": [{"dose": "Ru(CH2CHCHCH2)(PhEt)", "gases_given_off_less_taken_up": {"H2(g)": 6.1, "CO(g)": 3.9, "Ru(CH2CHCHCH2)(PhEt)(g)": -1.4, "cyclo[C(CHCH2)CHCHCHCHCH](g)": 0.92, "CH2CHCHCH2(g)": 0.056, "PhEt(g)": 0.0059}, "left_after_its_purge": {"CCHC(C)CHC*": 3.1, "O*": 0.94}}, {"dose": "HCOOH", "gases_given_off_less_taken_up": {"HCOOH(g)": -3400000, "H2(g)": 3400000, "CO2(g)": 3400000, "CO(g)": 4700, "H2O(g)": 4700}, "left_after_its_purge": {"O*": 4.8, "CCHC(C)CHC*": 2.0, "C*": 1.6}}]}, "simulated_window_up_to_400_°C": {"rev-vdW-DF2": "325 to 400 °C", "r²SCAN+rVV10": "none", "RPBE": "300 to 400 °C", "rev-vdW-DF2, if every adsorbate crowds every other": "none", "what the precursor's own deposition leaves of each window if its carbon can also become graphite with no barrier": {"rev-vdW-DF2": "325 to 375 °C", "RPBE": "none"}, "caveat": "Within rev-vdW-DF2's window, a long dose of the precursor by itself favours solid C. It might go on decomposing on that solid, which the model can't show, so a real window may end far lower.", "solids_within_a_cycle": "At 375 °C rev-vdW-DF2 favours solid C after Ru(CH2CHCHCH2)(PhEt), by 0.70 eV an atom. The model keeps such atoms on top, for another dose to remove, so a real film may be less pure, or that solid."}}